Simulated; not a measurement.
{"formula": "La3Pd2Al9", "space_group": "Immm", "property": "relaxed structure and formation energy", "method": {"name": "r²SCAN", "program": "dft", "known_error": "On alloys and other crystals with few anions or none in our tests, it missed measured formation enthalpies by 0.05 eV per atom and volumes by 1.5% on average. Its competing phases and elements may have used any of our builds. Put on one zero, their energies agreed within 0.13 meV per atom in nine of ten, but about one magnetic run in fifty ended in another state."}, "notes": ["The hull is built from a list of measured and predicted phases of these elements, in the same method. Most of those were relaxed by a learned potential and then loosely by DFT, which in a few left the potential's cell as it was.", "In our tests the cohesive energies of 22 transition metals missed by 0.4 eV per atom on average, and a compound carries its elements' errors in proportion.", "The states at the Fermi level are averaged over about 0.1 eV.", "A label such as La1 counts that element's sites, in the structure's order.", "The formation energy is relative to double hcp La, fcc Pd (ferromagnetic in r²SCAN, unlike the real metal; the moments lower that metal by about 10 meV per Pd atom) and fcc Al.", "Our list of phases has no other structure of this formula, so none was compared."], "values": {"formation_energy_eV_per_atom": -0.631, "energy_above_hull_meV_per_atom": 45, "cohesive_energy_eV_per_atom": 4.37, "band_gap_eV": 0.0, "states_at_fermi_level_per_eV_per_atom": 0.33, "unenhanced_sommerfeld_coefficient_mJ_per_K2_per_mol_of_atoms": 0.79, "density_g_per_cm3": 5.07, "volume_Å3_per_atom": 20.42, "magnetic_order": "none", "dimensions_of_bonding": 3, "is_polar": false, "nearest_neighbours_Å": {"Pd–Al": 2.56, "Al–Al": 2.68, "La–Al": 3.22}, "neighbours": {"La1": "12 Al (4 at 3.24 and 8 at 3.33 Å), 4 Pd at 3.65 Å and 2 La at 3.95 Å", "La2": "14 Al at 3.22 to 3.66 Å, 2 Pd at 3.26 Å and 1 La at 3.95 Å", "Pd": "8 Al (2 at 2.56, 4 at 2.74 and 2 at 3.07 Å) and 4 La (2 at 3.26 and 2 at 3.65 Å)", "Al1": "4 Al at 2.73 Å, 4 Pd at 3.07 Å and 4 La at 3.32 Å", "Al2": "5 Al (4 at 2.68 to 2.87 and 1 at 3.22 Å), 2 Pd at 2.74 Å and 4 La (1 at 3.24, 2 at 3.25 and 1 at 3.66 Å)", "Al3": "1 Pd at 2.56 Å, 4 Al (2 at 2.68, 1 at 2.77 and 1 at 2.87 Å) and 5 La (2 at 3.22, 2 at 3.33 and 1 at 3.66 Å)"}, "lowest_mixture_of_other_formulas": [{"formula": "LaPdAl3", "space_group": "I4mm", "share_of_atoms": 0.536, "formation_energy_eV_per_atom": -0.747, "structure_is_from": "Alexandria"}, {"formula": "La2PdAl7", "space_group": "I4_1md", "share_of_atoms": 0.357, "formation_energy_eV_per_atom": -0.611, "structure_is_by_analogy": true}, {"formula": "LaAl2", "space_group": "Fd-3m", "share_of_atoms": 0.107, "formation_energy_eV_per_atom": -0.541, "structure_is_from": "the Materials Project"}], "energy_above_that_mixture_meV_per_atom": 45}, "structure": {"cell": {"a": 4.432, "b": 10.048, "c": 12.836}, "sites": [["La", "2a", 0, 0, 0], ["La", "4i", 0, 0, 0.3078], ["Pd", "4h", 0, 0.2116, 0.5], ["Al", "2d", 0.5, 0, 0.5], ["Al", "8l", 0, 0.2799, 0.1253], ["Al", "8l", 0, 0.3623, 0.3392]], "relaxed_in": "r²SCAN", "before_relaxation": {"source": "a calculated one from the Alexandria database", "space_group": "Immm", "cell": {"a": 4.458, "b": 9.952, "c": 12.918}, "sites": [["La", "2a", 0, 0, 0], ["La", "4i", 0, 0, 0.3048], ["Pd", "4h", 0, 0.2037, 0.5], ["Al", "2d", 0.5, 0, 0.5], ["Al", "8l", 0, 0.2805, 0.1294], ["Al", "8l", 0, 0.3627, 0.3413]]}}, "notes_on_the_results": {"notes": ["DFT reaches this structure both by itself and after a learned potential has taken the relaxation's first steps. No distortion of lower symmetry was looked for, except any that an order of spins or orbitals brings, so the crystal may be unstable against one.", "The relaxed crystal is itself among the listed phases, one from Alexandria.", "No lower state came from starting with parallel or opposed spins."]}, "run_times": {"relaxation_and_ground_state": ["The learned potential PET-MAD, first guess at the structure, which DFT may not use (14 atoms): 11 s on 4 vCPUs (Intel Xeon).", "r²SCAN single point, 2 runs (14 atoms, 45 k-points, spin-polarised): 15 to 29 s each on 4 vCPUs (Intel Xeon).", "r²SCAN relaxation (14 atoms, 135 k-points, 7 steps): 16 s on 16 vCPUs (AMD EPYC).", "r²SCAN relaxation (14 atoms, 72 k-points, 5 steps): 26 s on 4 vCPUs (Intel Xeon 6975P-C).", "r²SCAN single point, 8 runs: from 7 s (14 atoms, 144 k-points, light settings) to 53 s (28 atoms, 72 k-points, spin-polarised, light settings) on 4 vCPUs, summing to 3.6 min.", "r²SCAN single point, 5 runs (spin-polarised, light settings): from 8 s (14 atoms, 135 k-points) to 23 s (28 atoms, 96 k-points) on 16 vCPUs, summing to 70 s.", "r²SCAN single point with band energies (14 atoms, 160 k-points, bands at 148 k-points): 21 s on 4 vCPUs (Intel Xeon 6975P-C).", "Together these used 44 vCPU-minutes."]}}